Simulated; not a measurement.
{"formula": "La2GaN3", "space_group": "C2/c", "property": "Seebeck coefficient against doping and temperature", "of": {"carriers": "electrons"}, "method": {"name": "Boltzmann equation at a constant relaxation time, on r²SCAN's bands with spin–orbit coupling", "program": "The DFT code and BoltzTraP2 26.3.1", "known_error": "In our only tests with gaps over 1 eV in r²SCAN, on three oxides and TiCoSb, whose gaps reach 2.2 eV, it fell short of all 14 measured coefficients, typically by a third. Our checks add no k-points between the lines that a note describes, so a value can occasionally be off by several times what they show, above all where many bands cross near an edge, as in a supercell."}, "notes": ["Each mass is that of one parabolic band with as many electrons and the same conductivity or Seebeck coefficient.", "The values without an axis are for grains of all orientations side by side. In so low a symmetry the axes are the conductivity's principal ones, which are found anew at each doping and temperature.", "While one sign of carrier conducts, the coefficient depends on how the relaxation time changes with energy, and not on its length. The second set of values has scattering in proportion to the density of states, which in doped crystals missed measurements by more, nearly always falling short, and sometimes had the wrong sign.", "Doping only moves the Fermi level in the static crystal's bands, which is crude at 10²¹ per cm³. Phonon drag and polarons are left out, and whether the crystal can be so doped or so heated isn't calculated.", "The remaining notes are on the crystal's structure and ground state.", "The gap in r²SCAN is typically 20 to 30% too narrow, by our tests."], "caution": "Some of these results are doubtful; see the notes after them.", "structure": {"cell": {"a": 5.714, "b": 10.932, "c": 11.993, "beta": 93.48}, "sites": [["La", "8f", 0.2391, 0.1053, 0.4252], ["La", "8f", 0.2395, 0.2068, 0.8491], ["Ga", "8f", 0.2308, 0.4985, 0.3372], ["N", "4e", 0, 0.5982, 0.25], ["N", "4e", 0, 0.9926, 0.25], ["N", "8f", 0.1741, 0.3229, 0.3703], ["N", "8f", 0.2176, 0.1005, 0.0286]], "relaxed_in": "r²SCAN", "starting_structure": "a calculated one from the Materials Project"}, "values": {"net_doping_per_cm3": [1e+18, 1e+19, 1e+20, 1e+21], "seebeck_coefficient_microvolt_per_K": {"300 K": [-543, -348, -178, -67], "600 K": [-669, -471, -281, -118], "900 K": [-729, -531, -335, -154]}, "seebeck_coefficient_with_scattering_by_density_of_states_microvolt_per_K": {"300 K": [-469, -272, -96, -49], "600 K": [-583, -386, -201, -79], "900 K": [-654, -456, -264, -104]}, "seebeck_coefficient_by_axis_microvolt_per_K": {"best conducting": {"300 K": [-541, -346, -178, -62], "600 K": [-674, -476, -286, -124], "900 K": [-734, -536, -341, -158]}, "second": {"300 K": [-557, -365, -204, -72], "600 K": [-683, -485, -290, -111], "900 K": [-730, -532, -335, -146]}, "third": {"300 K": [-529, -327, -132, -62], "600 K": [-623, -426, -239, -120], "900 K": [-709, -512, -320, -168]}}, "conductivity_over_relaxation_time_1e18_per_ohm_m_s": {"300 K": [0.024, 0.24, 2.2, 18], "600 K": [0.02, 0.2, 2.0, 18], "900 K": [0.019, 0.19, 1.8, 17]}, "conductivity_over_relaxation_time_by_axis_1e18_per_ohm_m_s": {"best conducting": {"300 K": [0.03, 0.3, 2.7, 25], "600 K": [0.026, 0.26, 2.5, 24], "900 K": [0.024, 0.24, 2.4, 23]}, "second": {"300 K": [0.024, 0.24, 2.5, 24], "600 K": [0.025, 0.25, 2.5, 23], "900 K": [0.023, 0.23, 2.3, 22]}, "third": {"300 K": [0.017, 0.17, 1.4, 6.1], "600 K": [0.011, 0.1, 0.94, 6.4], "900 K": [0.0082, 0.082, 0.79, 6.6]}}, "undoped_seebeck_coefficient_microvolt_per_K": {"900 K": -311}, "undoped_seebeck_coefficient_with_scattering_by_density_of_states_microvolt_per_K": {"900 K": -659}, "undoped_seebeck_coefficient_by_axis_microvolt_per_K": {"best conducting": {"900 K": -200}, "second": {"900 K": -896}, "third": {"900 K": 241}}, "undoped_conductivity_over_relaxation_time_1e18_per_ohm_m_s": {"900 K": 2.4e-05}, "undoped_conductivity_over_relaxation_time_by_axis_1e18_per_ohm_m_s": {"best conducting": {"900 K": 3e-05}, "second": {"900 K": 2.3e-05}, "third": {"900 K": 1.9e-05}}, "undoped_carriers_of_each_sign_per_cm3": {"900 K": 800000000000000.0}, "fermi_level_above_the_conduction_band_bottom_eV": {"300 K": [-0.1, -0.04, 0.04, 0.18], "600 K": [-0.26, -0.14, -0.02, 0.16], "900 K": [-0.45, -0.27, -0.09, 0.14]}, "conductivity_mass_in_electron_masses": {"300 K": [1.2, 1.2, 1.3, 1.5], "600 K": [1.4, 1.4, 1.4, 1.6], "900 K": [1.5, 1.5, 1.5, 1.6]}, "seebeck_mass_in_electron_masses": {"300 K": [1.5, 1.5, 1.7, 2.3], "600 K": [1.9, 2.0, 2.0, 2.2], "900 K": [2.1, 2.1, 2.1, 2.1]}, "highest_power_factor_over_relaxation_time_1e10_W_per_m_K2_s": {"300 K": 9.5, "600 K": 25, "900 K": 41}, "doping_at_that_power_factor_per_cm3": {"300 K": 5e+20, "600 K": 7e+20, "900 K": 1e+21}, "seebeck_coefficient_at_that_power_factor_microvolt_per_K": {"300 K": -99, "600 K": -138, "900 K": -154}, "with_a_coefficient_of_at_least_100_microvolt_per_K": {"highest_power_factor_over_relaxation_time_1e10_W_per_m_K2_s": {"300 K": 9.5}, "doping_at_that_power_factor_per_cm3": {"300 K": 5e+20}, "seebeck_coefficient_at_that_power_factor_microvolt_per_K": {"300 K": -101}}, "gap_of_these_bands_eV": 2.08}, "ground_state": {"method": "r²SCAN", "program": "dft", "energy_above_hull_meV_per_atom": 0, "magnetic_order": "none"}, "notes_on_the_results": {"notes": ["The bands have a gap of 2.08 eV, against a gap of 2.08 eV without spin–orbit coupling. r²SCAN puts empty f bands too low and filled ones too high, so these results would be unreliable if the narrow f bands of La lay near a band edge, which this calculation doesn't tell.", "Within 0.3 eV of their bottom, the conduction bands have minima at the zone-boundary point k = (0, 1, 0) (one valley) and at the zone-boundary point k = (0, 1, 0) (one valley, 0.08 eV higher). Here k is in the reciprocal axes of the conventional cell. Valleys with a barrier of under 15 meV between them count as one. Where two bands cross, the interpolation can make the crossing look like a valley.", "The sums count the calculated bands' states within 1.2 eV of the band edges, with BoltzTraP2's limit on the Fermi function's argument (fd._FD_XMAX) set to 60. For the second set, our script finds the mean squared velocity at each energy in bins of 0.005 meV, on up to eight randomly shifted k-meshes.", "BoltzTraP2 interpolated the bands from 1,027 k-points that symmetry leaves distinct, and misses further points near the edges by about 1 meV. The crystal's lattice planes lie up to 12.0 Å apart, so each k-point near a band edge was put on a line of 16 across the zone, at right angles to those planes. As a check, the sums were repeated with lines of half as many, and with a Fourier series that is smoother from one line to the next, each time with other random shifts. That changes the given tables of Seebeck coefficients and conductivities by 4% or less, with a coefficient's size taken as at least 86 μV/K and at most 500.", "The undoped values hang on the gap, and the coefficient above all on the assumption that electrons and holes have the same relaxation time. At 900 K they hold only for a perfect crystal, since a real one's defects can outnumber so few carriers. At 300 and 600 K so few carriers cross the gap that they aren't given.", "The highest power factor is sought among the dopings of 10¹⁷ to 10²¹ per cm³ that give the coefficient the carriers' own sign, and leave the Fermi level within 0.5 eV of the gap. At 900 K it is still rising at one of those limits. At 300 K its coefficient is under 100 μV/K in size, so the carriers' own conduction of heat would leave a poor thermoelectric."]}, "run_times": {"this_property": ["r²SCAN+SOC single point with band energies, 3 runs (24 atoms, 30 k-points): from 43 s (bands at 29 k-points) to 2.6 min (bands at 148 k-points) on 16 vCPUs (AMD EPYC), summing to 4.2 min.", "r²SCAN+SOC single point with band energies, 5 runs (24 atoms, 30 k-points): from 3.5 min (bands at 171 k-points) to 7.0 min (bands at 170 k-points) on 16 vCPUs (Intel Xeon), summing to 23 min.", "BoltzTraP2, band interpolation and Boltzmann transport, 3 runs (24 atoms, 21 bands): from 31 s (519 irreducible k-points) to 42 s (1,027 irreducible k-points) on 4 vCPUs (AMD EPYC), summing to 1.9 min.", "BoltzTraP2, band interpolation and search for valleys (24 atoms, 21 bands, 180 irreducible k-points): 4 s on 4 vCPUs (AMD EPYC).", "Together these used 7.3 vCPU-hours."]}}